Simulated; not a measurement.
{"formula": "Rb3Na2GaF9", "space_group": "P-3m1", "property": "plasma frequency and Fermi velocity", "method": {"name": "r²SCAN", "program": "The DFT code and BoltzTraP2 26.3.1", "known_error": "In our tests on 28 metals, its plasma frequencies missed the measured ones by 13% in the median and were mostly too high, most of all in the magnets Fe and FeSn, at 1.7 and 2.6 times the measured."}, "notes": ["BoltzTraP2 interpolated the bands from 290 irreducible k-points. The sums over the Fermi surface are at 300 K, without spin–orbit coupling. The plasma frequency is Drude's, unscreened. All electrons are taken to have one mean free path λ, which isn't calculated. Correlations that make electrons heavier are left out.", "These are the figures of the magnetic order that is given, and can change much with that order.", "The remaining notes are on the crystal's structure and ground state.", "r²SCAN can give a metal moments that are too large, or that the real one lacks, and can choose the wrong order."], "caution": "Some of these results are doubtful; see the notes after them.", "values": {"plasma_frequency_eV": 0.63, "rms_fermi_velocity_1e5_m_per_s": 0.89, "resistivity_times_mean_free_path_1e-16_ohm_m2": 134, "lowest_plasma_frequency_eV": 0.02, "highest_plasma_frequency_eV": 0.77, "resistivity_times_mean_free_path_along_best_axis_1e-16_ohm_m2": 89.5, "resistivity_times_mean_free_path_along_worst_axis_1e-16_ohm_m2": null, "spin_polarisation_of_current_percent": -100}, "structure": {"cell": {"a": 5.918, "c": 7.549}, "sites": [["Rb", "1a", 0, 0, 0], ["Rb", "2d", "1/3", "2/3", 0.3288], ["Na", "2d", "1/3", "2/3", 0.8057], ["Ga", "1b", 0, 0, 0.5], ["F", "3e", 0.5, 0, 0], ["F", "6i", 0.1512, 0.8488, 0.6452]], "relaxed_in": "r²SCAN", "starting_structure": "a calculated one from the Alexandria database"}, "ground_state": {"method": "r²SCAN", "program": "dft", "energy_above_hull_meV_per_atom": 36, "magnetic_order": "ferromagnetic", "kind_of_order_is_decided_in_this_method": false}, "notes_on_the_results": {"notes": ["The plasma frequency is 0.77 eV in the ab plane and 0.02 along c, with a root mean square of 0.63.", "The resistivity times λ is 89.5 × 10⁻¹⁶ Ω m² in the ab plane and over 100000 along c, with a harmonic mean of 134. A product of over 999 isn't given as a value, since it is only rough, and the k-mesh's noise can make it far too low.", "The mean plasma frequency is 0.00 eV for the majority spin and 0.63 eV for the minority spin, which add in squares. In these sums the two spins have 0.00 and 0.30 states per eV and atom. With one relaxation time, the current's spin polarisation is 100%, in favour of the minority spin.", "A plasma frequency under 0.2 eV may be mostly the k-mesh's noise.", "The remaining notes are on the crystal's structure and ground state.", "The magnetic order is undecided, since the lowest states are too close to rank with confidence.", "The ground state's Fermi level lies about 0.2 eV below a gap of about 7.2 eV, with 1 hole between them for every 15 atoms. The crystal's carriers and moments are those of holes in its anions' p bands. A functional without exact exchange spreads such holes too far, and so can a hybrid on the same symmetric structure. A real crystal would probably trap them, on single anions or in bonds between two, and not be a magnetic metal."]}, "run_times": {"this_property": ["r²SCAN single point with band energies, 5 runs (15 atoms, 486 k-points, spin-polarised): from 23 s (bands at 101 k-points) to 43 s (bands at 290 k-points) on 16 vCPUs (Intel Xeon), summing to 2.7 min.", "BoltzTraP2, band interpolation and Boltzmann transport, 3 runs (15 atoms, 9 bands): from 4 s (50 irreducible k-points) to 6 s (290 irreducible k-points) on 4 vCPUs (AMD EPYC), summing to 15 s.", "Together these used 45 vCPU-minutes."]}}